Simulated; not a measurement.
{"formula": "ScSe2", "space_group": "C2/m", "property": "electronic permittivity and Born charges", "method": {"name": "HSE06 perturbation theory, with the ions held, on the structure from r²SCAN", "program": "dft", "known_error": "In our tests of HSE06 on 19 crystals without moments, the electronic permittivity was typically 2% from the measured one, and at worst 35% too low."}, "notes": ["Those differ slightly, which adds to the error of any difference between the runs, and can by itself fail a check.", "The structure's stability wasn't tested in HSE06."], "caution": "Some of these results are doubtful; see the notes after them.", "structure": {"cell": {"a": 14.258, "b": 3.891, "c": 5.368, "beta": 99.61}, "sites": [["Sc", "4i", 0.1761, 0, 0.2168], ["Se", "4i", 0.1872, 0, 0.7228], ["Se", "4i", 0.459, 0, 0.7884]], "relaxed_in": "r²SCAN", "starting_structure": "a calculated one from the Alexandria database"}, "values": {"electronic_permittivity": null, "refractive_index": null, "principal_refractive_indices": null, "birefringence": null, "reflectance_below_the_gap": null, "electronic_polarisability_Å3_per_formula_unit": null, "electronic_permittivity_tensor": null, "born_charges_e": null}, "ground_state": {"method": "r²SCAN", "program": "dft", "energy_above_hull_meV_per_atom": 58, "magnetic_order": "none"}, "notes_on_the_results": {"notes": ["The numbers that follow are only as calculated, and are too unsure to count as results. The response to a field didn't converge with the k-points of our usual mesh, and no finer one was run.", "Electronic permittivity ε∞, with the ions held: 7.15 along b, and from 6.76 to 8.99 in the plane of a and c, with a mean of 7.63. Well below the gap and above the vibrations, the mean gives a refractive index of 2.763, and the birefringence is 0.399.", "Born charges in e, as means over directions: Sc +3.86 (principal values +3.14, +3.92 and +4.52), Se1 −2.68 (principal values −4.12, −2.22 and −1.70), Se2 −1.18 (principal values −1.69, −1.46 and −0.38).", "Where the gap without exact exchange is narrow or closed, as it is here, HSE06's electronic permittivity can be far off.", "The remaining notes are on the crystal's structure and ground state.", "In r²SCAN, a gap as narrow as this crystal's is often half the real one, or less."]}, "run_times": {"this_property": ["HSE06 single point (6 atoms, 64 k-points): 12 s on 16 vCPUs (AMD EPYC).", "HSE06 DFPT permittivity and Born charges with their ground state (6 atoms, 64 k-points): 16 min on 16 vCPUs (AMD EPYC).", "r²SCAN DFPT permittivity and Born charges with their ground state (6 atoms, 64 k-points): 53 s on 16 vCPUs (AMD EPYC).", "r²SCAN DFPT permittivity and Born charges with their ground state (6 atoms, 162 k-points, further k-points of its own for the field's response): 27 s on 16 vCPUs (AMD EPYC).", "Together these used 4.6 vCPU-hours."]}}